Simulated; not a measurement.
{"material": "amorphous SiO₂/largely crystalline HfO₂ with an oxide layer of 50% Ga and 50% Lu", "family": "dipole layers between amorphous silica and largely crystalline hafnia", "design": {"dopant": "Ga", "codopant": "Lu", "share": 50}, "added_cations_1e14_per_cm2": {"Ga": 3.63, "Lu": 3.63}, "method": "Learned potentials made this structure. NEP89 quenched the two films, and PET-MAD relaxed them, and then, with every mass set to 25 u, melted the middle of the stack at 5000 K, held it at 3200 K for 4.5 ps, cooled it to 1400 K in 9 ps and then to 100 K, and relaxed it. r²SCAN at 500 eV (PAW, Γ point, dipole correction) then relaxed it for up to 12 steps, towards 0.12 eV/Å. Atoms tagged 0 stayed where the potentials put them, and those tagged 2 moved as one body. The undoped stacks' and crystalline oxides' values were calculated beforehand in the DFT code, with the same PAW files. A threshold shift is the vacuum step of a blank, which is the same stack with a layer of HfO₂, less this stack's.", "check_against_measurements": "This method missed its check: for six elements, differences between mean shifts were 0.32 V off, where 0.25 was allowed and predicting no change gives 0.44. That supports a large change's direction, and not its size. The other quantities are unchecked. No measured shift was compared for Ga. No measured shift was compared for Lu.", "limits": "There is no silicon channel, gate metal or fixed charge, and the layer was put at the interface by hand. The potentials have no explicit long-range electrostatics. PET-MAD's energies favour large dipoles more than r²SCAN's do, so it probably exaggerates differences between layers. The slab's free faces can set its gap. The melt's height is fixed by an assumed volume for each oxide, which the added thickness mostly repeats.", "note": "This is one small glass. Its step scatters from glass to glass by 0.6 to 1.2 V, depending on the layer, so only the mean of many is a prediction. A state's shares are as the DFT code divides it among the atoms, and another division would give other shares.", "zero_of_the_shifts": "The blank only adds HfO₂ to HfO₂, which should shift nothing, yet its vacuum step lies 0.26 ± 0.05 V from that of the stack with no layer, for an unknown cause. So the zero of these shifts is unsure by about that much, and those from the blank were mostly more negative than the measured ones.", "threshold_shift_of_all_cells_V": {"mean": 0.022, "standard_error": 0.071, "cells": 127, "mean_from_the_stack_with_no_layer": 0.288}, "r2SCAN": {"vacuum_step_hafnia_less_silica_eV": -2.064, "slab_gap_eV": 4.062, "highest_filled_state_shares": {"Si": 0.01, "O": 0.9, "Hf": 0.01, "Lu": 0.07, "Ga": 0.01}, "lowest_empty_state_shares": {"Si": 0.0, "O": 0.43, "Hf": 0.53, "Lu": 0.01, "Ga": 0.02}, "threshold_shift_V": -0.338, "largest_force_left_eV_per_angstrom": 0.059, "dopants": {"Ga": {"effective_coordination_number": 4.09, "oxygen_bond_angstrom": 1.871, "share_of_its_oxygens_on_Si": 0.27, "share_of_its_oxygens_on_Hf": 0.73}, "Lu": {"effective_coordination_number": 5.15, "oxygen_bond_angstrom": 2.232, "share_of_its_oxygens_on_Si": 0.6, "share_of_its_oxygens_on_Hf": 0.33}}, "Si_O_Si_bridges": 41, "oxygens_on_one_Si": 14, "O_O_bonds": 0}, "structure_from_the_learned_potentials": {"cell_angstrom": [10.5, 10.5, 29.0], "elements": "Si O O O O O Si Si Si O O Si O O O O Si O Si O O Si Si O O O Si O O Si O O Si Si O Si O Si O O Si Si Si O O O O O Si O O O O O O O O O Si O O O Si O Si O Si O O O Si O Hf Hf Hf O O O O O O O O O O O O Hf Hf Hf O O Hf Hf Hf O Hf Hf O Hf Hf O O O O O Hf O O O Hf Hf O Hf O O O Hf O Hf O O O O O O O O Hf O O O O O O Hf Hf Hf O Hf O O O O O O Lu O O O Lu Ga Ga Lu Ga Ga O Lu O O O O O O", "tags": "11100010111010010101100000010100011110001100100101010010101101101001010122221122211221111112112221212121112211112111221221111222221221212221112211111111111111111111", "positions_angstrom": [[8.739, 4.191, 11.049], [8.913, 5.405, 9.988], [3.93, 10.202, 9.715], [1.648, 9.165, 5.736], [3.771, 7.743, 5.358], [7.476, 1.032, 5.999], [3.859, 3.859, 12.397], [8.667, 5.42, 8.412], [2.414, 9.657, 15.625], [9.781, 0.653, 13.045], [7.516, 3.282, 10.354], [5.131, 8.196, 6.145], [8.326, 9.864, 11.302], [7.151, 5.95, 8.292], [3.136, 3.356, 7.302], [6.35, 10.48, 13.024], [9.757, 3.975, 6.39], [8.26, 4.538, 12.511], [4.71, 3.02, 7.274], [5.027, 3.729, 11.253], [1.771, 4.416, 9.421], [0.182, 9.459, 6.352], [2.316, 7.725, 6.054], [6.136, 0.165, 8.021], [9.752, 8.157, 6.015], [8.655, 4.036, 7.578], [6.038, 0.501, 6.462], [4.072, 9.222, 12.255], [9.465, 2.635, 5.585], [1.176, 4.755, 10.906], [4.958, 1.707, 6.336], [1.26, 6.576, 5.635], [10.224, 6.617, 6.2], [3.509, 9.005, 10.775], [8.314, 6.436, 14.606], [5.937, 2.829, 10.241], [1.084, 8.974, 16.183], [5.891, 5.716, 7.304], [1.317, 1.88, 8.603], [0.708, 3.971, 7.107], [5.552, 10.467, 9.551], [7.443, 7.725, 14.229], [0.189, 0.71, 8.762], [9.818, 6.382, 7.771], [0.918, 1.287, 18.401], [0.458, 9.828, 7.928], [9.933, 0.17, 5.636], [5.932, 1.232, 10.525], [9.016, 1.282, 6.353], [2.441, 4.47, 11.883], [6.062, 6.858, 6.129], [10.488, 0.365, 10.347], [9.345, 1.273, 7.973], [4.539, 5.926, 8.195], [3.83, 7.559, 10.052], [2.402, 7.455, 7.665], [10.45, 8.773, 12.368], [9.585, 5.311, 5.462], [9.816, 10.253, 11.712], [7.056, 7.953, 12.647], [4.741, 8.423, 7.716], [1.889, 8.832, 10.868], [1.178, 7.764, 11.853], [5.104, 2.772, 8.818], [6.894, 9.398, 11.89], [5.697, 9.625, 5.639], [1.774, 3.389, 8.172], [10.364, 3.784, 11.154], [5.662, 4.224, 6.704], [2.046, 10.402, 14.24], [3.788, 7.325, 8.472], [6.139, 9.228, 10.442], [4.368, 4.473, 23.202], [7.868, 9.726, 23.22], [6.118, 1.809, 22.105], [7.868, 0.694, 21.828], [2.679, 7.089, 19.976], [9.657, 4.477, 19.794], [6.119, 8.431, 23.589], [4.369, 3.22, 21.617], [7.872, 8.475, 21.635], [6.017, 4.689, 19.762], [4.718, 10.256, 19.093], [6.116, 5.621, 23.635], [6.114, 0.375, 23.641], [7.869, 4.774, 17.941], [6.139, 2.12, 19.92], [3.652, 6.814, 14.181], [4.218, 8.371, 19.511], [6.219, 5.969, 18.233], [6.131, 7.458, 19.941], [4.368, 0.693, 21.82], [1.429, 4.757, 16.564], [0.79, 3.172, 19.424], [4.367, 9.728, 23.217], [0.867, 0.694, 21.821], [0.868, 4.475, 23.207], [7.838, 3.398, 19.502], [4.37, 8.473, 21.634], [6.119, 0.923, 18.163], [7.866, 4.473, 23.206], [3.623, 2.43, 13.057], [2.618, 0.377, 23.638], [7.822, 2.08, 17.85], [9.525, 0.927, 16.13], [4.925, 4.654, 17.432], [2.619, 7.063, 22.114], [9.614, 3.181, 23.58], [9.462, 1.934, 19.92], [10.432, 3.513, 17.552], [4.271, 3.587, 19.283], [0.921, 7.918, 19.227], [9.621, 8.434, 23.591], [8.063, 8.464, 19.527], [2.341, 4.28, 18.656], [6.267, 10.204, 16.51], [7.868, 5.949, 21.822], [9.617, 1.812, 22.109], [0.508, 6.427, 17.89], [9.619, 7.064, 22.115], [2.62, 5.622, 23.635], [2.367, 9.345, 19.002], [9.952, 9.343, 18.84], [9.621, 7.163, 20.028], [2.73, 2.142, 19.99], [2.619, 3.182, 23.573], [0.863, 3.221, 21.623], [9.619, 0.377, 23.642], [2.618, 1.81, 22.104], [7.867, 3.222, 21.62], [7.624, 10.285, 18.966], [9.618, 5.622, 23.635], [0.869, 5.946, 21.821], [5.375, 1.696, 14.996], [0.868, 8.472, 21.633], [9.466, 0.7, 18.233], [0.868, 9.728, 23.216], [6.118, 7.064, 22.114], [6.117, 3.179, 23.574], [2.856, 0.714, 18.443], [8.212, 9.093, 14.741], [10.356, 4.409, 15.189], [4.369, 5.946, 21.816], [2.618, 8.434, 23.587], [4.344, 4.906, 13.625], [2.778, 5.994, 15.654], [4.396, 3.47, 15.566], [7.93, 7.224, 18.001], [2.095, 7.316, 13.131], [0.797, 6.349, 11.124], [7.291, 0.864, 14.762], [5.336, 8.675, 16.244], [8.732, 4.714, 14.226], [10.294, 9.813, 14.626], [9.518, 2.87, 16.067], [9.351, 5.82, 18.49], [4.922, 7.642, 17.72], [4.14, 0.497, 13.523], [3.178, 0.19, 16.593], [4.42, 2.127, 17.906], [8.058, 3.076, 14.988], [3.726, 8.681, 15.235], [2.434, 3.238, 16.007], [5.928, 7.485, 14.951]]}, "structure_after_r2SCAN": {"cell_angstrom": [10.5, 10.5, 29.0], "elements": "Si O O O O O Si Si Si O O Si O O O O Si O Si O O Si Si O O O Si O O Si O O Si Si O Si O Si O O Si Si Si O O O O O Si O O O O O O O O O Si O O O Si O Si O Si O O O Si O Hf Hf Hf O O O O O O O O O O O O Hf Hf Hf O O Hf Hf Hf O Hf Hf O Hf Hf O O O O O Hf O O O Hf Hf O Hf O O O Hf O Hf O O O O O O O O Hf O O O O O O Hf Hf Hf O Hf O O O O O O Lu O O O Lu Ga Ga Lu Ga Ga O Lu O O O O O O", "tags": "11100010111010010101100000010100011110001100100101010010101101101001010122221122211221111112112221212121112211112111221221111222221221212221112211111111111111111111", "positions_angstrom": [[8.747, 4.1, 10.97], [8.922, 5.36, 9.98], [3.916, 10.168, 9.714], [1.648, 9.165, 5.736], [3.771, 7.743, 5.358], [7.476, 1.032, 5.999], [3.91, 3.781, 12.332], [8.667, 5.42, 8.412], [2.527, 9.53, 15.385], [9.595, 0.481, 12.988], [7.556, 3.178, 10.254], [5.131, 8.196, 6.145], [8.372, 9.689, 11.048], [7.151, 5.95, 8.292], [3.136, 3.356, 7.302], [6.456, 10.248, 12.852], [9.757, 3.975, 6.39], [8.207, 4.42, 12.411], [4.71, 3.02, 7.274], [5.074, 3.661, 11.204], [1.8, 4.407, 9.412], [0.182, 9.459, 6.352], [2.316, 7.725, 6.054], [6.136, 0.165, 8.021], [9.752, 8.157, 6.015], [8.655, 4.036, 7.578], [6.038, 0.501, 6.462], [4.108, 9.084, 12.211], [9.465, 2.635, 5.585], [1.192, 4.679, 10.889], [4.958, 1.707, 6.336], [1.26, 6.576, 5.635], [10.224, 6.617, 6.2], [3.504, 8.949, 10.745], [8.431, 6.246, 14.458], [5.973, 2.758, 10.196], [1.25, 8.819, 16.032], [5.891, 5.716, 7.304], [1.317, 1.88, 8.603], [0.708, 3.971, 7.107], [5.537, 10.413, 9.52], [7.561, 7.51, 14.004], [0.189, 0.71, 8.762], [9.818, 6.382, 7.771], [1.071, 1.086, 18.111], [0.458, 9.828, 7.928], [9.933, 0.17, 5.636], [5.92, 1.165, 10.511], [9.016, 1.282, 6.353], [2.453, 4.338, 11.862], [6.062, 6.858, 6.129], [10.516, 0.381, 10.351], [9.345, 1.273, 7.973], [4.539, 5.926, 8.195], [3.838, 7.504, 10.054], [2.402, 7.455, 7.665], [10.452, 8.694, 12.261], [9.585, 5.311, 5.462], [9.782, 10.156, 11.611], [7.204, 7.738, 12.414], [4.741, 8.423, 7.716], [1.884, 8.788, 10.788], [1.191, 7.695, 11.758], [5.104, 2.772, 8.818], [6.977, 9.192, 11.702], [5.697, 9.625, 5.639], [1.774, 3.389, 8.172], [10.377, 3.71, 11.116], [5.662, 4.224, 6.704], [2.08, 10.218, 13.997], [3.788, 7.325, 8.472], [6.129, 9.116, 10.311], [4.526, 4.24, 22.869], [8.026, 9.492, 22.887], [6.276, 1.576, 21.772], [8.026, 0.46, 21.495], [2.821, 6.902, 19.646], [9.814, 4.266, 19.477], [6.277, 8.198, 23.256], [4.527, 2.987, 21.284], [8.03, 8.242, 21.302], [6.181, 4.477, 19.467], [4.866, 10.057, 18.743], [6.274, 5.387, 23.302], [6.272, 0.141, 23.308], [8.018, 4.58, 17.636], [6.293, 1.899, 19.607], [3.739, 6.752, 13.973], [4.366, 8.182, 19.186], [6.377, 5.776, 17.945], [6.287, 7.238, 19.624], [4.526, 0.46, 21.487], [1.594, 4.631, 16.276], [0.952, 2.978, 19.105], [4.525, 9.494, 22.884], [1.025, 0.461, 21.488], [1.026, 4.241, 22.874], [7.986, 3.188, 19.182], [4.528, 8.239, 21.3], [6.275, 0.74, 17.829], [8.024, 4.24, 22.872], [3.768, 2.375, 13.082], [2.776, 0.144, 23.305], [7.976, 1.877, 17.554], [9.717, 0.709, 15.868], [5.067, 4.488, 17.153], [2.777, 6.83, 21.781], [9.772, 2.948, 23.248], [9.618, 1.727, 19.615], [10.613, 3.32, 17.242], [4.426, 3.394, 18.983], [1.078, 7.735, 18.872], [9.779, 8.2, 23.258], [8.223, 8.263, 19.198], [2.496, 4.111, 18.398], [6.452, 9.986, 16.232], [8.026, 5.715, 21.489], [9.775, 1.578, 21.776], [0.638, 6.232, 17.559], [9.777, 6.831, 21.782], [2.778, 5.388, 23.302], [2.535, 9.155, 18.659], [10.095, 9.15, 18.571], [9.785, 6.946, 19.696], [2.902, 1.933, 19.668], [2.777, 2.948, 23.24], [1.021, 2.988, 21.29], [9.777, 0.143, 23.309], [2.776, 1.577, 21.77], [8.025, 2.988, 21.287], [7.77, 10.083, 18.661], [9.776, 5.388, 23.302], [1.027, 5.713, 21.488], [5.645, 1.522, 14.799], [1.026, 8.238, 21.3], [9.611, 0.5, 17.958], [1.026, 9.495, 22.883], [6.276, 6.83, 21.78], [6.275, 2.946, 23.241], [3.013, 0.533, 18.124], [8.331, 8.859, 14.538], [10.566, 4.237, 14.869], [4.527, 5.713, 21.484], [2.776, 8.2, 23.254], [4.44, 4.858, 13.486], [2.85, 5.982, 15.452], [4.599, 3.274, 15.312], [8.077, 7.039, 17.672], [2.103, 7.263, 13.031], [0.804, 6.267, 11.08], [7.556, 0.676, 14.469], [5.516, 8.486, 15.973], [8.866, 4.535, 14.064], [10.409, 9.562, 14.452], [9.821, 2.636, 15.722], [9.498, 5.616, 18.18], [5.07, 7.438, 17.418], [4.31, 0.379, 13.436], [3.295, 0.169, 16.227], [4.587, 1.958, 17.589], [8.295, 2.862, 14.761], [3.869, 8.596, 15.027], [2.626, 3.135, 15.741], [6.02, 7.288, 14.664]]}, "run_times": ["melt and quench of 2 cells with the learned potential PET-MAD, 64 runs (164 atoms): 2,019 to 6,539 s each on 4 vCPUs (AMD EPYC, Intel Xeon).", "r²SCAN relaxation, 128 runs (164 atoms): 152 to 1,283 s each on 16 vCPUs (AMD EPYC, Intel Xeon).", "HSE06 single point, 3 runs (164 atoms): 629 to 732 s each on 16 vCPUs (AMD EPYC)."]}